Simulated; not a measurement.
{"step": "SiFI3* → SiFI2* + I*", "face": "tetragonal WSi₂(112)", "about": "Part of a network of reactions for the thermal atomic layer deposition of WSi2 on itself. The slab was cut from the crystal at rev-vdW-DF2's lattice (a = 3.226, c = 7.858 Å), and is 8.4 Å thick, with its lowest 57% of atoms held and Si outermost. In rev-vdW-DF2 it had the lowest surface energy of 19 endings of 9 low-index faces that aren't polar, each in its smallest cell, at chemical potentials midway between those of the film's equilibria with its two neighbouring solids. In rev-vdW-DF2's tests of this slab with Cl, CO and an adatom, a finer k-mesh than the energies' moved an energy of adsorption by up to 0.005 eV (0.3%), a wider cell (where the site was the same) by 0.04 eV (2.4%), and more held layers by 0.09 eV (5.5%), where the percentages are of those energies' mean size. Its outer atoms shift off their symmetric places, in patterns that lie within 0.02 eV a cell of one another. The film is taken to be this form of the crystal, though it may grow in another, or be amorphous.", "method": "Plane-wave PAW DFT in our DFT code. rev-vdW-DF2 made the structures and vibrations, from starts that learned potentials proposed, and r²SCAN+rVV10, optB88-vdW and RPBE are single points on those structures. optB88-vdW is close kin to rev-vdW-DF2, so their agreement shows little, and RPBE has no dispersion, so it binds large fragments too weakly. A star marks what is adsorbed. Each fragment is alone in its cell on a clean face, where a film that grows is crowded and rough. Energies are electronic, with no zero-point energy unless they say so. The slab is W24Si60, with its lowest 48 atoms held, in a cell of 1.24 nm² by 27.5 Å, with a dipole correction. Its k-mesh is 2×2 shifted for structures and 3×3 for energies, which are extrapolated from a Gaussian smearing of 0.2 eV. Each energy had a search for lower electronic states. rev-vdW-DF2's also tested for a magnet, and the other methods have spin only where it found one. Wavenumbers are with the slab held still, so by the reduced mass the stretch of a bond to one of its atoms is too low, by up to about half where that atom is much the lighter. Reactants and products are each at their lowest found, and apart, from runs that aren't among those timed here. For a metal complex that any cycle doses, a whole silane, H2, O2, O3 and N2O, that is only among the forms in which it lands from the gas. Free molecules and solids were relaxed in rev-vdW-DF2 too, in cells and meshes of their own, and each method has one cutoff for them and the slab. Atoms count as bonded within 1.22 times the sum of their covalent radii plus 0.1 Å, and hollows of different stacking aren't told apart.", "search": "The learned potential PET-MAD began 18 scans and 40 guesses with the bonds half made, and refined the lowest, which it also tried at 24 other places. Another learned potential climbed from 32 copies of the lowest tops. DFT tried 4 of the lowest paths, and a lower one may exist. Moves between sites and conformers are taken to be faster than the step. One calculator jumped between all these structures, which is the likely cause of any warning on its trajectory's energy.", "known_errors": ["Against 15 barriers of small molecules on Ru, Rh, Ir and NiAl, derived from measurements (three are those of functionals that match molecular beams, one of them RPBE), the mean absolute error was 0.41 eV (46% of the mean size) in rev-vdW-DF2, 0.50 (55%) in r²SCAN+rVV10, 0.35 (39%) in optB88-vdW and 0.16 (18%) in RPBE. On average rev-vdW-DF2 put the 7 from the gas 0.56 eV (77%) too low, the 5 splittings on the surface 0.29 eV (31%) too low and the 3 recombinations 0.28 eV (22%) too high. In rev-vdW-DF2, 29 differences between them of over 0.2 eV (0.87 on average) were 58% off, and 86% had the right sign. So rev-vdW-DF2 missed our pass mark (0.2 eV and 25%, with differences under 50% off and 85% right in sign). RPBE met it. Trends between faces are barely tested. No measured case had a halogen, a precursor or a large ligand, or was on Mo or a silicide.", "A random 162 steps were searched again on PET-MAD alone, about three times as hard and from another seed. In rev-vdW-DF2 its top was over 0.1 eV lower (about 14% of a typical barrier) in 24, and that much higher in 11. Only 10 of the lower ones were converged saddles that lead to the products, and those were at most 0.5 eV lower.", "As a test of the program alone, VASP made r²SCAN+rVV10 single points on the same structures for 1099 steps of smaller fragments without spin. Its barriers differed from our DFT code's by a mean 0.004 eV (0.6% of their mean size), and by at most 0.03."], "outcome": "The top is a saddle that was converged on DFT's forces, with a negative curvature along its mode. DFT relaxations from its two sides gave the structures before and after it. Those could stop at 0.05 eV/Å, so either may be a shelf and no true minimum. The saddle's mode hardly changes the reacting Si–I distance, so it's mainly another motion, such as a turn, a slide or an approach to the slab.", "top_above_the_reactants_eV": {"r²SCAN+rVV10": 0.37, "optB88-vdW": 0.24, "RPBE": 0.34}, "top_above_the_free_molecule_eV": {"r²SCAN+rVV10": -0.39, "optB88-vdW": -0.62, "RPBE": 0.66, "signs": "differ, but only by RPBE's"}, "reaction_energy_eV": {"rev-vdW-DF2": -1.69, "r²SCAN+rVV10": -1.87, "optB88-vdW": -1.56, "RPBE": -1.56, "range": "0.31 eV, 19% of their mean size (0.31 eV without RPBE)", "signs": "agree"}, "rates": {"about": "By transition-state theory, at kT/h over the highest in free energy of the top and the two sides, with no tunnelling, diffusion or count of equivalent paths. Where two fragments meet, a constant is per site, and is to be multiplied by both coverages. The adsorbate's atoms vibrate harmonically on a rigid slab, with imaginary modes and those under 50 cm⁻¹ raised to that, which understates the entropy of what is loosely bound.", "°C": [200, 300, 400], "forward": {"rev-vdW-DF2_zero_point_change_to_the_top_eV": -0.01, "rev-vdW-DF2_prefactor_over_the_top_at_300_°C_per_s": "2.9e+12", "log10_rate_constant_per_s": {"rev-vdW-DF2": [9.8, 10.3, 10.6], "r²SCAN+rVV10": [8.6, 9.3, 9.8], "optB88-vdW": [10.0, 10.4, 10.7], "RPBE": [8.9, 9.6, 10.0], "range": [1.4, 1.1, 0.9], "range_without_RPBE": [1.4, 1.1, 0.9]}}, "backward": {"rev-vdW-DF2_zero_point_change_to_the_top_eV": 0.0, "rev-vdW-DF2_prefactor_over_the_top_at_300_°C_per_s": "4.5e+12", "log10_rate_constant_per_s": {"rev-vdW-DF2": [-8.0, -4.4, -1.9], "r²SCAN+rVV10": [-11.3, -7.1, -4.2], "optB88-vdW": [-6.6, -3.2, -0.9], "RPBE": [-7.6, -4.1, -1.6], "range": [4.7, 3.9, 3.3], "range_without_RPBE": [4.7, 3.9, 3.3]}}, "from_the_gas": {"about": "Of an ideal gas that is trapped at every collision, and then either leaves or takes this step, on 15 sites a nm².", "collisions_per_site_and_s_at_10_Pa": [3900.0, 3500.0, 3300.0], "log10_chance_per_collision": {"rev-vdW-DF2": [-0.3, -0.8, -1.2], "r²SCAN+rVV10": [-1.2, -1.7, -2.1], "optB88-vdW": [0.0, -0.2, -0.5], "RPBE": [-12.4, -10.9, -9.9], "range": [12.4, 10.7, 9.4], "range_without_RPBE": [1.2, 1.5, 1.6]}}}, "in_rev-vdW-DF2": {"apart": {"SiFI3*": "no bond to the slab", "SiFI2*": "Si to 2 Si and 1 W; I to 1 Si (×2)", "I*": "I to 1 Si"}, "along_the_path": {"before": {"eV_against_the_top_on_the_structures_mesh": -0.19, "parting_Si2–I4_Å": 2.45, "bonded": "no bond to the slab"}, "top": {"eV_against_the_top_on_the_structures_mesh": 0.0, "parting_Si2–I4_Å": 2.51, "bonded": "no bond to the slab"}, "after": {"eV_against_the_top_on_the_structures_mesh": -1.71, "parting_Si2–I4_Å": 5.04, "bonded": "Si to 1 Si; I to 1 Si"}}, "at_the_top": {"bonds_to_the_slab_Å": "none, and the nearest contact is 3.17 Å", "own_bonds_Å": {"F1–Si2": 1.62, "Si2–I3": 2.48, "Si2–I4": 2.51, "Si2–I5": 2.49}, "bader_charge_e": -0.14, "bader_charges_e": {"F1": -0.86, "Si2": 1.91, "I3": -0.42, "I4": -0.38, "I5": -0.41}, "work_function_eV": {"clean": 4.63, "with_it": 5.17}, "largest_move_of_a_slab_atom_Å": 0.41, "wavenumbers_cm-1": "82i 7 16 18 36 45 55 60 64 168 190 199 374 381 803", "structure_Å": "F1 0.00 0.00 4.87; Si2 -0.16 -0.05 3.26; I3 -2.42 -1.03 3.07; I4 1.84 -1.48 2.78; I5 -0.15 2.39 2.78"}}, "notes": ["SiFI3* is taken as it lands from the gas, with no full bond from its Si to the slab. A form with one may be much lower, and may be the one in which it lands on another face.", "In RPBE the reactant lies above the free molecule at this structure, so that method's rates here mean little."], "doubts": ["Some of these results are doubtful; see the notes after them."], "notes_on_the_results": {"doubts": ["SiFI2* moves distant atoms of the slab by up to 0.47 Å, so its energy may include a change of the face itself."]}, "run_times": ["a search for a fragment's poses with the learned potential PET-MAD (89 atoms): 471 s on 16 vCPUs (Intel Xeon).", "a search for a step's saddles with the learned potential PET-MAD (89 atoms): 1,410 s on 16 vCPUs (AMD EPYC).", "rev-vdW-DF2 search for a saddle and its ends in our DFT code, with the learned potential PET-MAD choosing the steps, 2 runs (89 atoms): 485 to 1,173 s each on 16 vCPUs (AMD EPYC).", "rev-vdW-DF2 relaxation of a slab in our DFT code (84 atoms): 26 s on 16 vCPUs (AMD EPYC).", "rev-vdW-DF2 single point on a slab in our DFT code, with a search for lower electronic states, 3 runs (84 to 89 atoms): 15 to 298 s each on 16 vCPUs (AMD EPYC).", "r²SCAN+rVV10 single point on a slab in our DFT code, with a search for lower electronic states, 2 runs (84 to 89 atoms): 90 to 112 s each on 16 vCPUs (AMD EPYC).", "optB88-vdW single point on a slab in our DFT code, with a search for lower electronic states, 2 runs (84 to 89 atoms): 30 to 47 s each on 16 vCPUs (AMD EPYC).", "RPBE single point on a slab in our DFT code, with a search for lower electronic states, 2 runs (84 to 89 atoms): 39 to 102 s each on 16 vCPUs (Intel Xeon).", "searches for saddles and their ends with a learned potential, and not DFT (89 atoms): 13 s on one shared H100.", "rev-vdW-DF2 force constants of an adsorbate by finite differences in our DFT code (89 atoms): 1,026 s on 16 vCPUs (Intel Xeon)."]}